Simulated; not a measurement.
{"formula": "Mg3CdTe4", "space_group": "P-4m2", "property": "piezoelectric response", "method": {"name": "r²SCAN+rVV10, from the Berry phases and stresses of strained cells, the Born charges and the vibrations at Γ, at 0 K, with the response to a field in r²SCAN", "program": "dft", "known_error": "In our tests of r²SCAN on three crystals like wurtzite, d₃₃ was 2 to 20% from the measured one, and a soft crystal's coefficients, or those whose electrons' and atoms' parts largely cancel, can be much further off."}, "notes": ["The coefficients are the independent ones of one domain, in Voigt's notation, with x along a and y in the plane of a and b. e is for a held strain, and d for a free crystal.", "The values leave out spin–orbit coupling.", "The remaining notes are on the crystal's structure and ground state.", "The gap in r²SCAN+rVV10 is typically 20 to 30% too narrow, by our tests.", "With spin–orbit coupling a gap in r²SCAN+rVV10 is usually too narrow, so it needn't be nearer the real one than the gap without."], "caution": "Some of these results are doubtful; see the notes after them.", "structure": {"cell": {"a": 4.57, "c": 12.902}, "sites": [["Mg", "1a", 0, 0, 0], ["Mg", "2f", 0.5, 0.5, 0.2482], ["Cd", "1d", 0, 0, 0.5], ["Te", "2g", 0, 0.5, 0.1242], ["Te", "2g", 0, 0.5, 0.6286]], "relaxed_in": "r²SCAN+rVV10", "starting_structure": "a calculated one, made by putting other elements into a structure from the Materials Project or the Crystallography Open Database and relaxing it with the learned potential PET-OMat"}, "values": {"largest_longitudinal_e_C_per_m2": 0.15, "largest_longitudinal_d_pC_per_N": 4.1, "largest_shear_d_pC_per_N": 7.5, "size_of_hydrostatic_d_pC_per_N": 0.0, "largest_longitudinal_g_mV_m_per_N": 58.2, "largest_thickness_coupling_k2_percent": 0.5, "largest_shear_thickness_coupling_k2_percent": 1.4, "largest_clamped_film_e31f_C_per_m2": 0.15, "largest_harvesting_figure_GPa": 0.3, "e_C_per_m2": {"e15": -0.13, "e31": -0.14}, "d_pC_per_N": {"d15": -6.9, "d31": -3.8}, "elastic_constants_GPa": {"C11": 61.4, "C12": 23.6, "C13": 34.3, "C33": 49.5, "C44": 18.7, "C66": 7.9}}, "ground_state": {"method": "r²SCAN+rVV10", "program": "dft", "energy_above_hull_meV_per_atom": 2, "magnetic_order": "none"}, "notes_on_the_results": {"notes": ["The longitudinal e is largest in size along (x, y, z) = (0.82, 0.00, 0.58), at −0.15 C/m². Of that, +0.54 comes from the electrons with the atoms held, and −0.69 from the atoms' shifts.", "A plate's most nearly longitudinal thickness vibration has a coupling k² of up to 0.5%, with the plate's normal along (x, y, z) = (0.81, 0.00, 0.58). Along it, the static permittivity with the cell held is 7.9, and the stiffness against stretching is 65 GPa. A shear thickness vibration's k² is up to 1.4%, with the normal along (x, y, z) = (0.50, 0.50, 0.71).", "In a film that its substrate holds in the plane, the transverse coefficient e₃₁,f, which is the charge on its faces for a stretch in the plane, is up to 0.15 C/m² in size, with the film's normal along (x, y, z) = (0.81, 0.00, 0.59). The harvesting figure e₃₁,f²/ε is up to 0.3 GPa, with the normal along (x, y, z) = (0.81, 0.00, 0.59), where the film's relative permittivity is 7.9.", "In size, the largest longitudinal d is 4.1 pC/N, along (x, y, z) = (0.82, 0.00, 0.58). The largest voltage coefficient g of a plate with electrodes on its faces, which is d over the free crystal's permittivity, both along its normal, is 58.2 mV m/N, along (x, y, z) = (0.82, 0.00, 0.58). The largest shear coefficient of any cut is 7.5 pC/N in size, with the field along c, and the shear in the plane normal to the field. The crystal isn't polar, so an equal pressure on all sides gives no polarisation.", "The electrons' and the atoms' parts largely cancel, so e and the figures that follow from it are rough."]}, "run_times": {"this_property": ["r²SCAN+rVV10 finite-difference Γ-point phonons with their ground state (8 atoms, 72 k-points): 1.9 min on 16 vCPUs (AMD EPYC).", "r²SCAN DFPT permittivity and Born charges with their ground state (8 atoms, 72 k-points, 576-point k-mesh for the field's response in a reduced basis): 5.3 min on 16 vCPUs (AMD EPYC).", "r²SCAN+rVV10 single point with Berry-phase polarisation, 5 runs (8 atoms, 72 k-points): 54 s to 1.7 min each on 4 vCPUs, summing to 6.2 min.", "Together these used 2.3 vCPU-hours."]}}